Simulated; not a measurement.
{"formula": "KPb2Cl5", "space_group": "P2_1/c", "property": "band gap", "method": {"name": "HSE06, without phonons or spin–orbit coupling, but for the values that name the coupling", "program": "dft", "known_error": "In our tests on ten halides of Tl or Pb, HSE06 without spin–orbit coupling missed the measured gap by 0.3 eV on average, either way."}, "notes": ["HSE06's band edges were sought on its k-mesh, at points where the ground state's bands lie at or near their edges, and where its own levels pointed to a narrower gap. So a place that symmetry doesn't fix is usually taken from those bands, and is only rough.", "The change that spin–orbit coupling makes to the gap is from HSE06 made self-consistent with it.", "HSE06's band edges weren't searched for again with the coupling, so its gap with that may really be narrower.", "In our tests on five halides of Tl or Pb, HSE06's gap with the coupling was 0.4 to 1.0 eV narrower than the measured one.", "Coordinates of k are in the reciprocal axes of the conventional cell."], "caution": "The crystal's structure or ground state is in some doubt; see the notes after the results.", "structure": {"cell": {"a": 8.81, "b": 7.871, "c": 12.41, "beta": 89.99}, "sites": [["K", "4e", 0.0088, 0.0514, 0.3302], ["Pb", "4e", 0.2449, 0.5689, 0.4931], ["Pb", "4e", 0.5066, 0.0122, 0.3248], ["Cl", "4e", 0.0423, 0.1787, 0.0843], ["Cl", "4e", 0.2637, 0.689, 0.7223], ["Cl", "4e", 0.2701, 0.1559, 0.8113], ["Cl", "4e", 0.2747, 0.5386, 0.9988], ["Cl", "4e", 0.4571, 0.167, 0.0978]], "relaxed_in": "r²SCAN+rVV10", "starting_structure": "a measured one from the Crystallography Open Database"}, "values": {"band_gap_eV": 4.59, "gap_type": "indirect", "valence_top_at": "Γ", "conduction_bottom_at": "near k = (0.06, 0.39, 0.33)", "least_direct_gap_eV": 4.73, "least_direct_gap_at": "near k = (0.12, 0.21, 0.14)", "band_gap_with_spin_orbit_eV": 3.97, "least_direct_gap_with_spin_orbit_eV": 4.06}, "measured": ["Measured: band gap 4.79 eV (monoclinic)."], "ground_state": {"method": "r²SCAN+rVV10", "program": "dft", "energy_above_hull_meV_per_atom": 0, "band_gap_eV": 4.03, "band_gap_with_spin_orbit_eV": 3.39, "magnetic_order": "none"}, "notes_on_the_results": {"notes": ["The remaining notes are on the crystal's structure and ground state.", "The crystal's relaxation moved far from the starting structure.", "The ground state's band edges weren't searched for again with spin–orbit coupling, so its gap with that may be too wide."]}, "run_times": {"this_property": ["HSE06 single point with band energies, 2 runs (32 atoms, 8 k-points): 31 s (bands at 2 k-points) and 39 s (bands at 6 k-points) on 32 vCPUs (AMD EPYC).", "HSE06+SOC single point with band energies (32 atoms, 8 k-points, bands at 2 k-points): 3.4 min on 32 vCPUs (AMD EPYC).", "Together these used 2.4 vCPU-hours."]}}